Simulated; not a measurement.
{"formula": "KIn2PuBr6", "space_group": "R3", "property": "refractive index and optical absorption", "method": {"name": "r²SCAN+rVV10 by independent particles, moved to HSE06's gap, without excitons, local fields, phonons or spin–orbit coupling", "program": "dft", "known_error": "We have no test on magnets, and in our tests on 54 other crystals with direct gaps over 1.2 eV, it missed the refractive index measured below the gap by 3% on average."}, "notes": ["Spin–orbit coupling, which is left out, splits a partly filled f shell, and may change the gap and this spectrum markedly.", "The onsets share the error of HSE06's gap. We have no test on such magnets, and in our tests on four magnetic dioxides of actinides HSE06 missed the measured gap by 0.3 eV on average.", "Coordinates of k are in the reciprocal axes of the conventional cell.", "The remaining notes are on the crystal's structure and ground state.", "A partly filled 5f shell has several states in r²SCAN, and a calculation can end in one that is up to 0.1 eV per atom above the lowest, with another gap and another ranking of the magnetic orders.", "r²SCAN puts the filled 5f levels of plutonium too high and the empty ones too low, so the real gap may be much wider than r²SCAN's, as it was by 1.5 to 2 eV in our tests of three dioxides.", "With spin–orbit coupling a gap in r²SCAN+rVV10 is usually too narrow, so it needn't be nearer the real one than the gap without.", "r²SCAN+rVV10 can choose the wrong magnetic order, or give one to a crystal that really has none."], "caution": "Some of these results are doubtful; see the notes after them.", "structure": {"cell": {"a": 8.228, "c": 18.796}, "sites": [["K", "3a", 0, 0, 0], ["In", "3a", 0, 0, 0.2239], ["In", "3a", 0, 0, 0.7405], ["Pu", "3a", 0, 0, 0.5174], ["Br", "9b", 0.0062, 0.7347, 0.6163], ["Br", "9b", 0.0687, 0.3379, 0.1086]], "relaxed_in": "r²SCAN+rVV10", "starting_structure": "a calculated one from the Alexandria database"}, "values": {"refractive_index_at_long_wavelengths": 1.87, "electronic_permittivity": 3.5, "refractive_index_at_589_nm": 1.92, "refractive_index_at_589_nm_by_polarisation": {"across c": 1.93, "along c": 1.9}, "birefringence_at_long_wavelengths": 0.03, "birefringence_at_589_nm": 0.035, "abbe_number": 24, "onset_of_direct_absorption_at_1_per_μm_eV": 3.18, "onset_above_band_gap_eV": 0.31, "onset_of_direct_absorption_at_10_per_μm_eV": 5.02, "direct_absorption_at_589_nm_per_μm": 0, "efficiency_of_an_ideal_solar_cell_0.5_μm_thick_by_direct_absorption_percent": 1.7}, "ground_state": {"method": "r²SCAN+rVV10", "program": "dft", "energy_above_hull_meV_per_atom": 62, "magnetic_order": "ferromagnetic", "kind_of_order_is_decided_in_this_method": false}, "notes_on_the_results": {"notes": ["Every transition is moved up by 1.81 eV, which makes the least direct gap 2.91 eV, as in HSE06. The band gap in HSE06 is 2.87 eV, and without phonons nothing is absorbed between the two.", "The transition across r²SCAN+rVV10's least direct gap, at the zone-boundary point k = (0.5, 0, 0.5), is forbidden or nearly so: its Kane energy 2|p|²/m is under 0.01 eV. The first transition at that point whose mean Kane energy is 1 eV or more lies 2.84 eV higher.", "Some polarisation reaches 1 per μm at 3.11 eV, and at 3.89 eV all of them do, a spread of 0.78 eV. By axis, it is first reached at 3.16 eV across c and 3.87 eV along c. In between, the strongest absorption falls back to 0.01 per μm, at 3.32 eV.", "Up to 10 eV, the mean ε₂, smoothed by 0.1 eV, has peaks of 0.21 at 4.0 eV, 4.7 at 6.0 eV and 5.6 at 7.6 eV.", "Sunlight (AM1.5G) offers 2.6 mA/cm² above the band gap of 2.87 eV, of which a film 500 nm thick on a mirror, with no reflection at its front, absorbs 0.7. With only the radiative loss of a perfect absorber with that gap, a film's efficiency would be 1.7%. That is as uncertain as the absorption near the edge.", "The shift exceeds the gap that it corrects, so the strength of the absorption near the edge is uncertain. Where that absorption is strong, the index is uncertain too, even at long wavelengths. In a magnet one shift for all transitions is crude, and those within an ion's own shell, which colour many such crystals, are missing. Its magnetic order, with its orbitals, has less symmetry than the given structure, and so adds to any difference between polarisations. Domains, or warmth, would average that part out. With Pu, spin–orbit coupling could lower the edge by anything from almost nothing to about 1.2 eV, and no value from this spectrum is corrected for that. If p, d or f levels of Pu form a band edge, spin–orbit coupling mixes them, which can brighten a weak or forbidden transition, though not one that parity forbids, and can shrink the spread between polarisations. r²SCAN+rVV10 misplaces the f levels of Pu, so the transitions from or to them are unreliable.", "The order of its spins splits polarisations that the given structure makes alike, so the spread of the onsets is unsure, and the birefringence may owe something to that order.", "The remaining notes are on the crystal's structure and ground state.", "The crystal's relaxation moved far from the starting structure.", "The ground state's moments on plutonium are the spins alone, without the orbital moments that spin–orbit coupling brings. The real moments on plutonium, and their order, may be quite different, or they may vanish.", "The magnetic order is undecided, since the lowest states are too close to rank with confidence.", "A distortion to a lower symmetry strains the crystal by up to 0.3% and shifts atoms by up to 0.05 Å, which is averaged out in the structure that is given."]}, "run_times": {"this_property": ["HSE06 single point with band energies, 2 runs (10 atoms, 3×3×3 k-mesh, bands at 7 k-points, spin-polarised): 6.7 to 20 min each on 16 vCPUs (AMD EPYC).", "PBEsol+U single point, 2 runs (10 atoms, 8 k-points, spin-polarised): 6 to 26 s each on 4 vCPUs (AMD EPYC).", "PBEsol+U search for the lowest filling of the orbitals (10 atoms, 8 k-points, spin-polarised, light settings): 34 s on 4 vCPUs (AMD EPYC).", "r²SCAN+rVV10 single point with independent-particle optics, 2 runs (10 atoms, 5×5×5 k-mesh, spin-polarised): 8.4 min (1 k-point for the optics, 30 empty bands) and 39 min (75 empty bands, k·p interpolation between the k-points) on 16 vCPUs (Intel Xeon).", "Together these used 20 vCPU-hours."]}}